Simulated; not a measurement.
{"formula": "BaSrRh2Sn2", "space_group": "P4mm", "property": "Mössbauer parameters", "of": {"nucleus": "119Sn"}, "method": {"name": "r²SCAN", "program": "dft", "known_error": "In our tests its isomer shifts missed 27 measured ones by 0.12 mm/s on average, and its splittings were typically a quarter off, and too large for tin(II)."}, "notes": ["The parameters are for atoms at rest. Velocities are for the γ ray of 23.87 keV. The splitting has the sign of eQVzz, for the excited level's tabulated quadrupole moment Q of −132 mb (Stone, IAEA, INDC(NDS)-0833, 2021). A site's number counts its element's sites in the structure's order.", "The hyperfine field rests on the calculated magnetic order, leaves out its orbital and dipolar parts, and isn't given as a value. At Sb in Pd₂MnSb it was 15% too large (Phys. Rev. C 13, OSTI 7362589).", "The isomer shift is against CaSnO₃ or SnO₂, from the density at the nucleus by a straight line that is fitted to the measured shifts of 27 sites. How well it ranks similar crystals hasn't been tested.", "Spin–orbit coupling is left out, which can move the gradients at and beside Sn. In our tests it moved some heavy elements' by next to nothing, and Bi's in Bi₂Se₃ by over half.", "The gradients are those of the magnetic state, whose order, uneven filling of the orbitals or slight distortion can give a site a gradient or an asymmetry that the structure's symmetry forbids."], "caution": "The crystal's structure or ground state is in some doubt; see the notes after the results.", "structure": {"cell": {"a": 4.613, "c": 7.818}, "sites": [["Ba", "1a", 0, 0, 0], ["Sr", "1b", 0.5, 0.5, 0.3785], ["Rh", "2c", 0.5, 0, 0.6706], ["Sn", "1a", 0, 0, 0.4954], ["Sn", "1b", 0.5, 0.5, 0.8428]], "relaxed_in": "r²SCAN", "starting_structure": "a calculated one from the Open Quantum Materials Database"}, "values": {"sites": {"Sn1": {"isomer_shift_mm_per_s": 1.76, "quadrupole_splitting_mm_per_s": 0.01, "Vzz_1e21_V_per_m2": -0.085, "asymmetry": 0, "Vzz_axis": "along c", "contact_hyperfine_field_T": null}, "Sn2": {"isomer_shift_mm_per_s": 1.84, "quadrupole_splitting_mm_per_s": 0.11, "Vzz_1e21_V_per_m2": -1.33, "asymmetry": 0, "Vzz_axis": "along c", "contact_hyperfine_field_T": null}}, "mean_isomer_shift_mm_per_s": 1.8}, "ground_state": {"method": "r²SCAN", "program": "dft", "energy_above_hull_meV_per_atom": 29, "magnetic_order": "ferromagnetic", "kind_of_order_is_decided_in_this_method": false}, "notes_on_the_results": {"notes": ["At Sn1 the calculation gives a contact hyperfine field of +0.2 T, counted as positive along the crystal's net spin moment.", "At Sn2 the calculation gives a contact hyperfine field of +1.0 T, counted as positive along the crystal's net spin moment.", "By Löwdin's projections, Sn1's valence shell holds 1.33 s and 2.91 p electrons, of which the p orbital along the axis of Vzz holds 0.99 electrons, and the two across it 0.96 each on average; Sn2's valence shell holds 1.34 s and 2.80 p electrons, of which the p orbital along the axis of Vzz holds 1.02 electrons, and the two across it 0.89 each on average. These counts move charge from anions to cations, so they compare only between sites with like neighbours, and to about 0.03 electron. In our tests an imbalance of under 0.2 electron followed the gradient poorly. In a few test crystals an s electron was worth about +3.6 mm/s of shift, and a p electron −0.4.", "The remaining notes are on the crystal's structure and ground state.", "The magnetic order is undecided, since the lowest states are too close to rank with confidence. DFT often gives a metal weak moments that the real one lacks, so this one's may not be real."]}, "run_times": {"this_property": ["r²SCAN single point with electric field gradients, 2 runs (6 atoms, spin-polarised): 55 s (1,152 k-points) and 77 s (2,268 k-points) on 16 vCPUs (AMD EPYC).", "r²SCAN single point (6 atoms, 512 k-points, spin-polarised): 79 s on 4 vCPUs (AMD EPYC).", "Together these used 40 vCPU-minutes."]}}